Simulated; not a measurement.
{"formula": "Sc5Ag", "space_group": "P4/mmm", "property": "electric field gradients and quadrupole couplings", "method": {"name": "r²SCAN", "program": "dft", "known_error": "In our tests on 74 crystals, none a known magnet or with a U, 83 quadrupole couplings lay typically 10% from the measured ones, but small ones can be far off, and in four salts with nearly degenerate d orbitals Fe's Mössbauer splittings were mostly 1.6 to 3 times too large."}, "notes": ["The gradients are for atoms at rest. Vzz is the tensor's principal value of largest size. A coupling is the size of eQVzz/h, for the isotope's tabulated quadrupole moment Q (Stone, IAEA, INDC(NDS)-0833, 2021). A site's number counts its element's sites in the structure's order.", "The gradients are those of the magnetic state, whose order, uneven filling of the orbitals or slight distortion can give a site a gradient or an asymmetry that the structure's symmetry forbids. Where it makes a site's atoms differ, the largest is given. An NQR line leaves out the hyperfine field of that order, which would split it.", "The remaining notes are on the crystal's structure and ground state.", "r²SCAN can give a metal moments that are too large, or that the real one lacks, and can choose the wrong order."], "caution": "Some of these results are doubtful; see the notes after them.", "structure": {"cell": {"a": 3.427, "c": 11.932}, "sites": [["Sc", "1a", 0, 0, 0], ["Sc", "2g", 0, 0, 0.3566], ["Sc", "2h", 0.5, 0.5, 0.1807], ["Ag", "1d", 0.5, 0.5, 0.5]], "relaxed_in": "r²SCAN", "starting_structure": "a calculated one from the Alexandria database"}, "values": {"sites": {"Sc1": {"Vzz_1e21_V_per_m2": 0.62, "asymmetry": 0.0, "Vzz_axis": "along c", "isotope": "45Sc", "quadrupole_coupling_size_MHz": 3.29, "highest_NQR_line_MHz": 0.704}, "Sc2": {"Vzz_1e21_V_per_m2": 0.3, "asymmetry": 0.0, "Vzz_axis": "along c", "isotope": "45Sc", "quadrupole_coupling_size_MHz": 1.61, "highest_NQR_line_MHz": 0.344}, "Sc3": {"Vzz_1e21_V_per_m2": 1.24, "asymmetry": 0.0, "Vzz_axis": "along c", "isotope": "45Sc", "quadrupole_coupling_size_MHz": 6.58, "highest_NQR_line_MHz": 1.41}, "Ag": {"Vzz_1e21_V_per_m2": -6.03, "asymmetry": 0.0}}}, "ground_state": {"method": "r²SCAN", "program": "dft", "energy_above_hull_meV_per_atom": 50, "magnetic_order": "ferrimagnetic", "kind_of_order_is_decided_in_this_method": false}, "notes_on_the_results": {"notes": ["At Ag, a coarser mesh of k-points may change the gradient by up to a quarter, or by 0.04 × 10²¹ V/m² where it is small.", "The remaining notes are on the crystal's structure and ground state.", "The magnetic order is undecided, since the lowest states are too close to rank with confidence."]}, "run_times": {"this_property": ["r²SCAN single point with electric field gradients, 2 runs (6 atoms, spin-polarised): 33 s (1,352 k-points) and 47 s (2,890 k-points) on 16 vCPUs (AMD EPYC)."]}}